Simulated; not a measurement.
{"formula": "BaCu5ZnP2", "space_group": "P4/mmm", "property": "plasma frequency and Fermi velocity", "method": {"name": "r²SCAN", "program": "The DFT code and BoltzTraP2 26.3.1", "known_error": "In our tests on 28 metals, its plasma frequencies missed the measured ones by 13% in the median and were mostly too high, most of all in the magnets Fe and FeSn, at 1.7 and 2.6 times the measured."}, "notes": ["BoltzTraP2 interpolated the bands from 147 irreducible k-points. The sums over the Fermi surface are at 300 K, without spin–orbit coupling. The plasma frequency is Drude's, unscreened. All electrons are taken to have one mean free path λ, which isn't calculated. Correlations that make electrons heavier are left out."], "values": {"plasma_frequency_eV": 4.5, "rms_fermi_velocity_1e5_m_per_s": 7.85, "resistivity_times_mean_free_path_1e-16_ohm_m2": 20.0, "lowest_plasma_frequency_eV": 3.51, "highest_plasma_frequency_eV": 4.92, "resistivity_times_mean_free_path_along_best_axis_1e-16_ohm_m2": 16.6, "resistivity_times_mean_free_path_along_worst_axis_1e-16_ohm_m2": 33.9}, "structure": {"cell": {"a": 4.025, "c": 8.991}, "sites": [["Ba", "1a", 0, 0, 0], ["Cu", "1d", 0.5, 0.5, 0.5], ["Cu", "4i", 0, 0.5, 0.3284], ["Zn", "1b", 0, 0, 0.5], ["P", "2h", 0.5, 0.5, 0.2077]], "relaxed_in": "r²SCAN", "starting_structure": "a calculated one, made by putting other elements into a structure from the Materials Project or the Crystallography Open Database and relaxing it with the learned potential PET-OMat"}, "ground_state": {"method": "r²SCAN", "program": "dft", "energy_above_hull_meV_per_atom": 0, "magnetic_order": "none"}, "notes_on_the_results": {"notes": ["The plasma frequency is 4.92 eV in the ab plane and 3.51 along c, with a root mean square of 4.50. On their own k-mesh, these sums have 0.20 states per eV and atom at the Fermi level.", "The resistivity times λ is 16.6 × 10⁻¹⁶ Ω m² in the ab plane and 33.9 along c, with a harmonic mean of 20.0."]}, "run_times": {"this_property": ["r²SCAN single point with band energies, 2 runs (9 atoms, 294 k-points): 15 s (bands at 60 k-points) and 15 s (bands at 147 k-points) on 4 vCPUs (AMD EPYC).", "r²SCAN single point with band energies (9 atoms, 294 k-points, bands at 320 k-points): 15 s on 16 vCPUs (AMD EPYC).", "BoltzTraP2, band interpolation and Boltzmann transport, 2 runs (9 atoms, 6 bands): 9 s (60 irreducible k-points) and 12 s (147 irreducible k-points) on 4 vCPUs (Intel Xeon).", "Together these used 7.4 vCPU-minutes."]}}